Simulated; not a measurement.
{"formula": "BaCu2Si", "space_group": "R-3m", "property": "relaxed structure and formation energy", "method": {"name": "r²SCAN", "program": "dft", "known_error": "On alloys and other crystals with few anions or none in our tests, it missed measured formation enthalpies by 0.05 eV per atom and volumes by 1.5% on average. Its competing phases and elements may have used any of our builds. Put on one zero, their energies agreed within 0.13 meV per atom in nine of ten, but about one magnetic run in fifty ended in another state."}, "notes": ["A learned potential took the relaxation's first steps, and DFT finished it. No distortion of lower symmetry was looked for, except any that an order of spins or orbitals brings, so the crystal may be unstable against one.", "The hull is built from a list of measured and predicted phases of these elements, in the same method. Most of those were relaxed by a learned potential and then loosely by DFT, which in a few left the potential's cell as it was.", "In our tests the cohesive energies of 22 transition metals missed by 0.4 eV per atom on average, and a compound carries its elements' errors in proportion.", "The states at the Fermi level are averaged over about 0.1 eV.", "The formation energy is relative to bcc Ba, fcc Cu and diamond Si."], "structure": {"cell": {"a": 4.164, "c": 16.956}, "sites": [["Ba", "3a", 0, 0, 0], ["Cu", "6c", 0, 0, 0.1861], ["Si", "3b", 0, 0, 0.5]], "relaxed_in": "r²SCAN", "before_relaxation": {"source": "a calculated one from the Alexandria database", "space_group": "R-3m", "cell": {"a": 4.203, "c": 17.044}, "sites": [["Ba", "3a", 0, 0, 0], ["Cu", "6c", 0, 0, 0.1876], ["Si", "3b", 0, 0, 0.5]]}}, "values": {"formation_energy_eV_per_atom": -0.294, "energy_above_hull_meV_per_atom": 0, "cohesive_energy_eV_per_atom": 3.92, "band_gap_eV": 0.0, "states_at_fermi_level_per_eV_per_atom": 0.41, "unenhanced_sommerfeld_coefficient_mJ_per_K2_per_mol_of_atoms": 0.96, "density_g_per_cm3": 5.72, "volume_Å3_per_atom": 21.22, "magnetic_order": "none", "dimensions_of_bonding": 3, "is_polar": false, "nearest_neighbours_Å": {"Cu–Si": 2.43, "Ba–Cu": 3.16}, "neighbours": {"Ba": "8 Cu (2 at 3.16 and 6 at 3.47 Å) and 6 Si at 3.71 Å", "Cu": "3 Si at 2.43 Å, 3 Cu at 2.49 Å and 4 Ba (1 at 3.16 and 3 at 3.47 Å)", "Si": "6 Cu at 2.43 Å and 6 Ba at 3.71 Å"}, "lowest_mixture_of_other_formulas": [{"formula": "Cu", "share_of_atoms": 0.438}, {"formula": "Ba2CuSi3", "space_group": "Fddd", "share_of_atoms": 0.375, "formation_energy_eV_per_atom": -0.499, "structure_is_by_analogy": true}, {"formula": "Ba2Si", "space_group": "Pnma", "share_of_atoms": 0.188, "formation_energy_eV_per_atom": -0.448, "structure_is_from": "the Materials Project"}], "energy_above_that_mixture_meV_per_atom": -23}, "notes_on_the_results": {"notes": ["Another structure of this formula, one from Alexandria in space group P6_3/mmc, is level with the crystal, and has nearly the same volume.", "No lower state came from starting with parallel spins."]}, "run_times": {"relaxation_and_ground_state": ["The learned potential PET-MAD, first guess at the structure, which DFT may not use (4 atoms): 11 s on 4 vCPUs (AMD EPYC).", "r²SCAN single point, 4 runs (4 atoms): from 5 s (500 k-points, light settings) to 9 s (500 k-points, spin-polarised, light settings) on 4 vCPUs (AMD EPYC), summing to 28 s.", "r²SCAN relaxation (4 atoms, 500 k-points, 4 steps): 13 s on 4 vCPUs (AMD EPYC).", "r²SCAN relaxation (4 atoms, 2,560 k-points, 5 steps): 12 s on 16 vCPUs (AMD EPYC).", "r²SCAN single point with band energies (4 atoms, 675 k-points, bands at 264 k-points): 20 s on 4 vCPUs (AMD EPYC).", "Together these used 8.0 vCPU-minutes."]}}